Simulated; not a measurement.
{"formula": "Ag2SnGeS4", "space_group": "Pmn2_1", "property": "point defect", "of": {"defect": "In on Sn's site"}, "method": {"name": "r²SCAN supercell at one k-point, searched from several starting structures in PBEsol, corrected for its size, and set against HSE06's band edges", "program": "VASP 6.6.1, with our DFT code for the band edges and the permittivity, and pydefect 0.10.1 for the correction"}, "notes": ["Charges from +1 to −1 were calculated, in a supercell of 64 atoms whose images lie 12.5 Å apart. There, at one mean-value k-point, away from Γ, VASP relaxed nine defect structures with PBEsol, and then, with r²SCAN, the best at each charge that the defect held. A relaxation stops, often at its first step in the second functional, once it is predicted to gain under 4 meV more in the first or 8 meV in the second, and that gain is counted. One that runs out of steps may have up to 50 meV left. The size correction (after Kumagai and Oba) uses a static permittivity of 10 to 25 by axis.", "The remaining notes are on the crystal's structure and ground state.", "r²SCAN puts Cu's and Ag's filled d levels too high, so such a compound's gap is typically 0.6 to 1.1 eV too narrow, and can close."], "caution": "Some of these results are doubtful; see the notes after them.", "values": {"host_band_gap_eV": 2.19, "stable_charges": [1, 0, -1], "transition_levels": [{"charges": "+1/0", "above_valence_band_eV": 0.73, "below_conduction_band_eV": 1.46}, {"charges": "0/-1", "above_valence_band_eV": 0.94, "below_conduction_band_eV": 1.25}], "formation_energy_with_fermi_level_at_valence_band_top_eV": {"+1": 0.33, "0": 1.06, "-1": 2.0}, "formation_energy_with_fermi_level_in_mid_gap_eV": 0.91, "growth_for_these_energies": {"favours_the_defect": "most", "chemical_potentials_from_elements_at_0_K_eV": {"In": -1.3, "Sn": -0.42}, "in_equilibrium_with": ["the phases into which the crystal would decompose, in its place", "elemental Ag", "solid SnS from the Materials Project", "solid SnGeS₃ from the Materials Project", "solid Ag₂GeS₃ from our own calculations", "solid AgInSnS₄ from the Materials Project"]}, "unpaired_electrons": {"+1": 0, "0": 1, "-1": 0}, "capture_of_a_carrier": {"charge_before": 0, "captures": "electron", "zero_phonon_line_eV": 1.25, "relaxation_energy_eV": 0.39, "mean_phonon_energy_meV": 22, "huang_rhys_factor": 17.5, "classical_barrier_to_nonradiative_capture_eV": 0.49, "emission_peak_if_radiative_eV": 0.87, "emission_width_at_300_K_eV": 0.34}}, "structure": {"cell": {"a": 9.177, "b": 6.549, "c": 6.229}, "sites": [["Ag", "4b", 0.2464, 0.2007, 0], ["Sn", "2a", 0, 0.7357, 0.0324], ["Ge", "2a", 0, 0.3385, 0.4964], ["S", "2a", 0, 0.347, 0.1324], ["S", "2a", 0, 0.663, 0.6123], ["S", "4b", 0.2037, 0.1863, 0.5945]], "relaxed_in": "r²SCAN", "starting_structure": "a calculated one from the Alexandria database"}, "ground_state": {"method": "r²SCAN", "program": "our DFT code", "energy_above_hull_meV_per_atom": 11, "magnetic_order": "none"}, "notes_on_the_results": {"notes": ["Aligned by the mean electrostatic potential, HSE06's valence-band top lies 0.27 eV below r²SCAN's, and its conduction-band bottom 0.15 eV above r²SCAN's, whose gap is 1.77 eV with the supercell's settings. These values leave out spin–orbit coupling, which narrows the ground state's gap by 0.02 eV. Unless it is said below, a deep level stays put while those edges move, so its depth changes by that edge's shift.", "At a charge of −1, it has 4 S at 2.72 to 2.80 Å, where Sn had 4 S at 2.62 to 2.79 Å. At a charge of 0, with one unpaired electron and 38% of the atoms' spin on one In, it has 4 S at 2.57 to 2.70 Å, where Sn had 4 S at 2.62 to 2.79 Å, and lies 0.3 Å off the site. At a charge of +1, it has 4 S at 2.45 to 2.65 Å, where Sn had 4 S at 2.62 to 2.79 Å, and lies 0.6 Å off the site.", "These energies put the crystal 11 meV per atom above its competing phases of other formulas, which is within the functional's error, so it is taken as level with them, which narrows the chemical potentials' range or fixes them.", "At a charge of 0 the defect can capture an electron from the conduction-band bottom, which frees 1.25 eV. The atoms then move, by 5.5 amu^½ Å in mass-weighted distance, and give 0.39 eV to phonons, so the emission peaks at 0.87 eV. Of that relaxation, 0.06 eV is the correction for the cell's size, mostly for the ions' polarisation beyond it. The motion and its forces are only those within the cell. By the forces that set off that motion, the phonons' mean energy is 22 meV, and so the Huang–Rhys factor is 18. That makes the band 0.22 eV wide at half its height in the cold, and 0.34 eV at 300 K. The two states' parabolas cross 0.49 eV up, which is the classical barrier to capture without light. Any error in HSE06's gap passes into these energies. Stiff modes rule the phonons' mean energy, so the Huang–Rhys factor is a lower bound. In our tests in GaN, this method's emission peaks were 0.15 to 0.9 eV too low.", "With the Fermi level less than 0.19 eV below the conduction-band bottom its energy is below zero, so it would form until it had pushed the Fermi level back.", "The charge 0 is stable by only 0.10 eV, which is within this method's error, so it may not be stable at all. Only the nearest neighbours are listed, so longer bonds may be left out."], "on_the_method": {"known_error": "Twenty donors' levels were 0.15 eV from measured ones on average, but the seven deeper than 0.1 eV were 0.4 off and the worst 1.4; formation energies were 0.5 eV off for Schottky and Frenkel pairs, nearly all in halides, and a like calculation of neutral oxygen vacancies was 0.8 eV off."}}, "run_times": {"this_property": ["Our DFT code, r²SCAN single point (16 atoms, 24 k-points): 12 s on 4 vCPUs (AMD EPYC).", "Our DFT code, HSE06 single point with band energies (16 atoms, 24 k-points, bands at 9 k-points): 3.4 min on 16 vCPUs (AMD EPYC).", "Our DFT code, r²SCAN single point with band energies (16 atoms, 64 k-points, bands at 4 k-points): 21 s on 4 vCPUs (Intel Xeon).", "Our DFT code, r²SCAN DFPT Γ-point phonons, permittivity and Born charges with their ground state (16 atoms, 36 k-points, 567-point k-mesh for the density and further k-points of its own for the field's response): 5.6 min on 16 vCPUs (AMD EPYC).", "pydefect, finite-size charge corrections, 13 runs: 2 to 3 s each on 4 vCPUs (AMD EPYC), summing to 27 s.", "Its runs, timed or not, include those on the perfect crystal, and any on an element, but not those behind its hull of competing phases."]}}